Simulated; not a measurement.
{"formula": "Ti2CoIr2PdAl2", "space_group": "P-4m2", "property": "orbital make-up of the electronic states", "method": {"name": "r²SCAN, with Löwdin's projections of the states", "program": "our DFT code", "known_error": "In our tests on 61 crystals, our DFT code and VASP agreed within 0.05 eV on a centre and 1 point on a share nine times in ten, but another choice of orbitals often changes a share by 10 to 60% of itself, and typically moves a centre by 0.1 eV, or by 0.3 for an early metal's d and 0.7 for a metal's p."}, "notes": ["Our DFT code projects the states on free atoms' orbitals, made orthogonal by Löwdin's method, and our own script averages over energy, so counts and shares are approximate.", "A shell's centre is the mean energy of the middle 80% of its filled states, over all its element's atoms, and its marks are the means around their 10% and 90% points. Its count includes its share of the bonds, so a formally empty shell has one too.", "Energies are from the Fermi level, and states are counted down to −12 eV, or −17 for Ti 3d and Al 3p. A shell may have gaps between its marks, so its centre is a mean and needn't be a level. Weight in a distant band can pull a mark far out, and the centre too.", "Densities of states are of both spins, and are converged to about 5%, except beside narrow peaks and in dips. Those at the Fermi level are averaged over about 0.1 eV, so beside a steep edge they take in its tail.", "The rest of the states lies in shells that aren't named, such as most elements' outer s, or in no orbital, as between the atoms. Most metals' empty p shells aren't projected on, so their neighbours' counts and shares take in part of that weight.", "These states are calculated without spin–orbit coupling, which would split Ir 5d.", "The remaining notes are on the crystal's structure and ground state.", "r²SCAN puts the magnetic metals Cr, Fe and Co too low in energy beside many of their compounds, so one that has been made can seem unstable, most of all where that element is among its competing phases.", "r²SCAN can give a metal moments that are too large, or that the real one lacks, and can choose the wrong order."], "values": {"filled_shells": {"Ti 3d": {"electrons_per_atom": 2.8, "centre_eV": -2.93, "lower_mark_eV": -5.7, "upper_mark_eV": -0.6}, "Co 3d": {"electrons_per_atom": 7.8, "centre_eV": -2.54, "lower_mark_eV": -4.4, "upper_mark_eV": -1.4}, "Ir 5d": {"electrons_per_atom": 8.1, "centre_eV": -3.64, "lower_mark_eV": -5.5, "upper_mark_eV": -1.9}, "Pd 4d": {"electrons_per_atom": 9.2, "centre_eV": -4.22, "lower_mark_eV": -5.9, "upper_mark_eV": -2.2}, "Al 3p": {"electrons_per_atom": 2.5, "centre_eV": -4.09, "lower_mark_eV": -6.7, "upper_mark_eV": -1.1}}, "states_at_the_fermi_level_per_eV_per_atom": 0.44, "mean_states_per_eV_per_atom_in_ranges_from_the_fermi_level": {"−1.5 to 0 eV": 0.41, "−0.3 to 0 eV": 0.45, "0 to 0.3 eV": 0.48, "0 to 1.5 eV": 0.76}, "shares_at_the_fermi_level_percent": {"Ti 3d": 38, "Ir 5d": 19, "Al 3p": 14, "Pd 4d": 12, "Co 3d": 8, "the rest": 9}, "states_at_the_fermi_level_per_eV_per_atom_of_its_element": {"Ti 3d": 0.66, "Co 3d": 0.28, "Ir 5d": 0.33, "Pd 4d": 0.41, "Al 3p": 0.25}}, "structure": {"cell": {"a": 4.272, "c": 6.155}, "sites": [["Ti", "2g", 0, 0.5, 0.2403], ["Co", "1a", 0, 0, 0], ["Ir", "1b", 0.5, 0.5, 0], ["Ir", "1d", 0, 0, 0.5], ["Pd", "1c", 0.5, 0.5, 0.5], ["Al", "2g", 0, 0.5, 0.7553]], "relaxed_in": "r²SCAN", "starting_structure": "a calculated one from the Open Quantum Materials Database"}, "ground_state": {"method": "r²SCAN", "program": "our DFT code", "energy_above_hull_meV_per_atom": 14, "magnetic_order": "antiferromagnetic"}, "notes_on_the_results": {"notes": ["Within 1.5 eV of the Fermi level the density of states, per eV and atom and averaged over about 0.1 eV, is highest (1.53) at +1.45 eV. Within 1.5 eV of the Fermi level it is lowest (0.19) at −1.15 eV."]}, "run_times": {"this_property": ["Our DFT code, r²SCAN single point with density of states (16 atoms, 6×6×6 k-mesh, 11×11×11 k-mesh for the density of states, spin-polarised): 2.3 min on 16 vCPUs (AMD EPYC)."]}}